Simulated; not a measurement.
{"property": "hyperfine couplings of a paramagnetic defect, as ESR and ENDOR would see them", "host": "β-Ga₂O₃", "formula": "Ga2O3", "defect": "Al on a site of Ga next to Be on a site of Ga", "symbol": "Al_Ga–Be_Ga", "charge": 1, "spin_S": "1", "lies_on": "site 1 of Ga's 2 kinds (4 O at a mean 1.84 Å in the crystal) and site 2 of Ga's 2 kinds (6 O at a mean 2.00 Å in the crystal)", "method": "Every coupling is calculated by DFT, and not measured, in the plane-wave PAW program VASP 6.6.1 (a patched build), with the tensors as in Szász, Hornos, Marsman and Gali (Phys. Rev. B 88, 075202). Each is under its method's name: the screened hybrid HSE06; DD-PBE0, an unscreened hybrid with a share of 1/ε∞ = 0.265 of exact exchange (with ε∞ from r²SCAN in our DFT code); the meta-GGA r²SCAN; or the GGA PBEsol. With less exact exchange a trapped carrier tends to spread further. The cell has 170 sites, on r²SCAN's lattice from our DFT code, with the Γ point alone, a cutoff of 405 eV and the PAW files Al_GW, Be_sv, Ga_d_GW and O. The starting structure and the spin came from an earlier search over sites, shapes and spins, in r²SCAN and HSE06 in our DFT code. HSE06 relaxed it at that spin, aiming at forces under 0.05 eV/Å. Each method was then made self-consistent at that one structure and spin, from HSE06's orbitals. The contact term includes VASP's perturbative term for the core's polarisation at O, which VASP finds with a GGA's potential in every method. It leaves out the frozen core's polarisation at Al and Ga. No zero-field splitting is given, since this method can't give one for spins on heavier atoms or on separate anions. The calculation is scalar-relativistic, with no spin–orbit coupling, and so has no g shift and no orbital term. It has no vibrations either. Nuclear spins, moments and abundances are from EasySpin's table, after Stone (IAEA INDC(NDS)-0658 and 0650).", "lab_check": "For nuclei other than transition-metal guests' own, the method passed its check against 73 measured couplings of 45 centres: HSE06's median error in a coupling's size was 7%, with 65 within 30%. DD-PBE0's was 7%, r²SCAN's 10% and PBEsol's 19%. HSE06's median error in 16 measured quadrupole couplings' sizes was 8%, and 58 of 71 centres had the point group of their source's model. Signs weren't checked, and many of the measured values were read from abstracts or from others' tables. Another 8 measured centres have no finished calculation.", "known_error": "In tests in HSE06 on a few centres, the largest coupling of the atom with the most spin changed by up to 7% in a cell twice as large (5 centres, in SiC, AlN, Si₃N₄ and HfO₂), by up to 3% with a higher cutoff and finer grids (9 centres), and by under 1% when relaxed further (10). In the first two of those tests, weaker couplings changed by up to 11% and 6%. All of those were at the Γ point. For five more centres in smaller cells of InGaZnO₄, In₂O₃ and ZnO, three of them at a mean-value point, the higher cutoff and finer grids changed none by over 4%. In narrower gaps the spin reaches further, and the errors are larger: for Se⁺ in Si, in PBEsol, 512 sites on a mesh changed the nearest Si's coupling by about 20%, and a weaker one by over a factor of two. Each PAW file was tested on a few small radicals or free ions, against all-electron X2C in PySCF in the same functional, with the coupling's operator by our own code. Each isotope below has VASP's error in a for the worst test with s-like spin, and for the worst with pure p or d spin, whose a comes from polarisation alone, where there was such a test. Those errors are percentages of the all-electron HSE06 value, and a positive one lies on the side away from zero. With p or d spin, much of r²SCAN's and PBEsol's difference from HSE06 in a is this error in the core's treatment, so b and the atoms' spins compare the functionals more fairly. The field gradients weren't tested in that way. Quadrupole couplings of B, Zn, Ga, Ge and In may be somewhat off. Searching 61 defects again, with three times the random moves, found a lower state at 7 of their 183 stable charges (4%).", "definitions": "Couplings are for H = S·A·I, with the state's whole spin S, and include the sign of the isotope's magnetic moment. The isotropic part a is the contact term. The axial part b is half of the dipolar principal value of largest size, so an axial tensor has a + 2b along its axis and a − b across it. At g = 2, 28.0 MHz splits a line by 1 mT. Vzz is the electric field gradient's principal value of largest size, and η is |Vxx − Vyy|/|Vzz|. In the methods other than HSE06, b and Vzz are from the principal values whose axes lie nearest to HSE06's. An atom's spin is the net spin, in electrons, of all the space that is nearer to it than to any other atom, so a vacancy's is shared among its neighbours. The parts by angular momentum are those within its PAW sphere, which misses much of a diffuse orbital and can take in some of a neighbour's. Places are in Å from the defect's middle. They and the axes are in the Cartesian frame of the primitive cell below. A small v is a vacancy.", "notes": ["The quadrupole coupling of Al may be somewhat too small, through its PAW file.", "The quadrupole coupling of Be may be somewhat too large, through its PAW file.", "In r²SCAN the a of Be is a little rough. "], "structure_in_HSE06": {"in_words": "One Al lies on a 6-fold site of Ga, with 6 O at 1.89 to 2.00 Å. One Be lies on a 4-fold site of Ga, with 4 O at 1.59 to 1.80 Å. Those two atoms are 3.14 Å apart.", "atoms_as_element_x_y_z_spin": ["Al 0.73 -0.71 -1.20 0.00", "Be -0.73 0.71 1.20 -0.01", "O -1.68 -0.56 1.16 0.04", "O 0.52 0.74 0.17 0.01", "O -1.62 2.18 1.02 0.74", "O -0.40 0.82 2.97 0.93", "O -1.13 -0.72 -1.57 0.00", "O 1.02 0.75 -2.37 0.00", "O 1.06 -2.16 -2.38 0.00", "O 2.58 -0.70 -0.59 0.00", "O 0.57 -2.17 0.13 0.00", "O -1.22 2.33 -1.35 0.21"]}, "spin_on_all_atoms_by_element": {"HSE06": {"Al": 0.0, "Be": -0.01, "Ga": -0.04, "O": 2.05}, "DD-PBE0": {"Al": 0.0, "Be": -0.01, "Ga": -0.04, "O": 2.05}, "r²SCAN": {"Al": 0.0, "Be": -0.02, "Ga": -0.04, "O": 2.06}, "PBEsol": {"Al": 0.0, "Be": -0.01, "Ga": -0.03, "O": 2.04}}, "isotopes": {"⁹Be": {"I": "3/2", "γ/2π_MHz/T": -5.983, "Q_barn": 0.0529, "natural_abundance_percent": 100.0, "tests_on_radicals": {"with s-like spin": {"all_electron_a_in_HSE06_MHz": -180, "VASP's_error_percent": {"HSE06": 0, "r²SCAN": -8, "PBEsol": 1}}, "VASP's_error_in_b_in_HSE06_percent": -4}}, "²⁷Al": {"I": "5/2", "γ/2π_MHz/T": 11.103, "Q_barn": 0.1466, "natural_abundance_percent": 100.0, "tests_on_radicals": {"with s-like spin": {"all_electron_a_in_HSE06_MHz": 640, "VASP's_error_percent": {"HSE06": -1, "r²SCAN": -5, "PBEsol": 0}}, "with pure p spin": {"all_electron_a_in_HSE06_MHz": -118, "VASP's_error_percent": {"HSE06": 4, "r²SCAN": 11, "PBEsol": -4}}, "VASP's_error_in_b_in_HSE06_percent": 0}}, "¹⁷O": {"I": "5/2", "γ/2π_MHz/T": -5.774, "Q_barn": -0.0256, "natural_abundance_percent": 0.038, "tests_on_radicals": {"with s-like spin": {"all_electron_a_in_HSE06_MHz": -275, "VASP's_error_percent": {"HSE06": 3, "r²SCAN": 15, "PBEsol": 6}}, "with pure p spin": {"all_electron_a_in_HSE06_MHz": -58.8, "VASP's_error_percent": {"HSE06": 5, "r²SCAN": 69, "PBEsol": 19}}, "VASP's_error_in_b_in_HSE06_percent": 2}}, "⁶⁹Ga": {"I": "3/2", "γ/2π_MHz/T": 10.248, "Q_barn": 0.171, "natural_abundance_percent": 60.108, "tests_on_radicals": {"with s-like spin": {"all_electron_a_in_HSE06_MHz": 1783, "VASP's_error_percent": {"HSE06": -1, "r²SCAN": -3, "PBEsol": 0}}, "with pure p spin": {"all_electron_a_in_HSE06_MHz": -310, "VASP's_error_percent": {"HSE06": 22, "r²SCAN": 31, "PBEsol": 5}}, "VASP's_error_in_b_in_HSE06_percent": -2}}}, "about_the_shells": "No symmetry was imposed on the runs. The approximate point group has those of the crystal's operations that keep the nearby atoms within 0.07 Å (0.2 Å in a flexible network, if its bonds match), and the main spins and their couplings within 15%, in HSE06 or on a mesh if one was run. Spins and tensors are averaged over it, since the supercell and its k-point often have less symmetry than the defect. Where they split like nuclei by more than that, the group found is too low. A shell is the nuclei of one element that lie about as far from the defect's middle and whose principal values match within about 5% of the largest, by symmetry or by chance. Its values are their mean, and its place, neighbours and axis are those of one of them. Only the defect's own atoms, those with the most spin and the most strongly coupled are given, and none that lies nearly as close to the defect's image in the next cell. The values are for one frozen structure, whose spin can be gathered on fewer atoms than ESR finds. A real centre that hops or tunnels between like distortions shows their average, and one on another of the host's sites may differ.", "approximate_point_group": "C1", "shells": [{"nucleus": "⁹Be", "count": 1, "role": "the defect's own", "place_Å": "-0.73 0.71 1.20", "from_the_nearest_atom_with_the_most_spin_Å": 1.8, "neighbours": "4 O at 1.59 to 1.80 Å", "spin_on_each_atom": {"HSE06": -0.014, "DD-PBE0": -0.014, "r²SCAN": -0.016, "PBEsol": -0.012}, "spin_in_its_sphere_in_HSE06": {"s": -0.005, "p": -0.012}, "isotropic_a_MHz": {"HSE06": 3.06, "DD-PBE0": 3.05, "r²SCAN": 3.31, "PBEsol": 2.45}, "axial_b_MHz": {"HSE06": 0.62, "DD-PBE0": 0.64, "r²SCAN": 0.53, "PBEsol": 0.41}, "principal_values_in_HSE06_MHz": [4.31, 2.69, 2.18], "axis_of_b_in_HSE06": "0.85 0.52 -0.11", "quadrupole_coupling_eQVzz/h_MHz": {"HSE06": -0.97, "DD-PBE0": -0.98, "r²SCAN": -0.86, "PBEsol": -0.77}, "η_in_HSE06": 0.84}, {"nucleus": "²⁷Al", "count": 1, "role": "the defect's own", "place_Å": "0.73 -0.71 -1.20", "from_the_nearest_atom_with_the_most_spin_Å": 4.58, "neighbours": "6 O at 1.89 to 2.00 Å", "spin_on_each_atom": {"HSE06": 0.0, "DD-PBE0": 0.0, "r²SCAN": 0.0, "PBEsol": 0.0}, "isotropic_a_MHz": {"HSE06": -0.17, "DD-PBE0": -0.16, "r²SCAN": -0.24, "PBEsol": -0.34}, "axial_b_MHz": {"HSE06": 0.18, "DD-PBE0": 0.18, "r²SCAN": 0.17, "PBEsol": 0.14}, "principal_values_in_HSE06_MHz": [-0.4, -0.29, 0.19], "axis_of_b_in_HSE06": "-0.41 0.61 0.68", "quadrupole_coupling_eQVzz/h_MHz": {"HSE06": 2.35, "DD-PBE0": 2.36, "r²SCAN": 2.18, "PBEsol": 2.21}, "η_in_HSE06": 0.36}, {"nucleus": "¹⁷O", "count": 1, "role": "the one with the most spin in HSE06", "place_Å": "-0.40 0.82 2.97", "neighbours": "1 Be at 1.80 Å and 2 Ga at 2.16 to 2.18 Å", "spin_on_each_atom": {"HSE06": 0.929, "DD-PBE0": 0.935, "r²SCAN": 0.857, "PBEsol": 0.697}, "spin_in_its_sphere_in_HSE06": {"s": 0.014, "p": 0.736}, "isotropic_a_MHz": {"HSE06": -28.0, "DD-PBE0": -28.7, "r²SCAN": -52.8, "PBEsol": -14.2}, "core's_part_of_a_in_HSE06_MHz": 58.5, "axial_b_MHz": {"HSE06": -65.9, "DD-PBE0": -66.4, "r²SCAN": -60.6, "PBEsol": -44.9}, "principal_values_in_HSE06_MHz": [-160, 40.3, 35.5], "axis_of_b_in_HSE06": "1.00 0.09 0.00", "quadrupole_coupling_eQVzz/h_MHz": {"HSE06": -14.1, "DD-PBE0": -14.2, "r²SCAN": -12.4, "PBEsol": -7.83}, "η_in_HSE06": 0.17}, {"nucleus": "¹⁷O", "count": 1, "place_Å": "-1.62 2.18 1.02", "from_the_nearest_atom_with_the_most_spin_Å": 2.67, "neighbours": "1 Be at 1.73 Å and 2 Ga at 1.93 to 2.13 Å", "spin_on_each_atom": {"HSE06": 0.745, "DD-PBE0": 0.757, "r²SCAN": 0.661, "PBEsol": 0.56}, "spin_in_its_sphere_in_HSE06": {"s": 0.014, "p": 0.618}, "isotropic_a_MHz": {"HSE06": -33.1, "DD-PBE0": -33.7, "r²SCAN": -48.7, "PBEsol": -16.4}, "core's_part_of_a_in_HSE06_MHz": 49.9, "axial_b_MHz": {"HSE06": -57.8, "DD-PBE0": -58.8, "r²SCAN": -51.7, "PBEsol": -42.8}, "principal_values_in_HSE06_MHz": [-149, 24.8, 24.7], "axis_of_b_in_HSE06": "-0.20 -0.09 0.97", "quadrupole_coupling_eQVzz/h_MHz": {"HSE06": -10.1, "DD-PBE0": -10.4, "r²SCAN": -8.15, "PBEsol": -5.52}, "η_in_HSE06": 0.21}, {"nucleus": "¹⁷O", "count": 1, "place_Å": "-1.22 2.33 -1.35", "from_the_nearest_atom_with_the_most_spin_Å": 4.65, "neighbours": "3 Ga at 1.87 to 1.98 Å", "spin_on_each_atom": {"HSE06": 0.211, "DD-PBE0": 0.203, "r²SCAN": 0.236, "PBEsol": 0.239}, "spin_in_its_sphere_in_HSE06": {"s": 0.007, "p": 0.187}, "isotropic_a_MHz": {"HSE06": -24.0, "DD-PBE0": -24.2, "r²SCAN": -27.0, "PBEsol": -15.8}, "core's_part_of_a_in_HSE06_MHz": 15.4, "axial_b_MHz": {"HSE06": -18.0, "DD-PBE0": -17.5, "r²SCAN": -19.7, "PBEsol": -19.1}, "principal_values_in_HSE06_MHz": [-60.1, -5.95, -5.89], "axis_of_b_in_HSE06": "-0.22 -0.02 0.97", "quadrupole_coupling_eQVzz/h_MHz": {"HSE06": 1.6, "DD-PBE0": 1.74, "r²SCAN": 1.13, "PBEsol": 1.28}, "η_in_HSE06": 0.11}, {"nucleus": "⁶⁹Ga", "count": 1, "place_Å": "-0.69 3.82 1.46", "from_the_nearest_atom_with_the_most_spin_Å": 3.37, "neighbours": "4 O at 1.81 to 1.93 Å", "spin_on_each_atom": {"HSE06": -0.007, "DD-PBE0": -0.007, "r²SCAN": -0.007, "PBEsol": -0.004}, "spin_in_its_sphere_in_HSE06": {"s": -0.004, "p": -0.009, "d": 0.003}, "isotropic_a_MHz": {"HSE06": -33.0, "DD-PBE0": -32.9, "r²SCAN": -33.7, "PBEsol": -29.3}, "axial_b_MHz": {"HSE06": -0.56, "DD-PBE0": -0.57, "r²SCAN": -0.63, "PBEsol": -0.46}, "principal_values_in_HSE06_MHz": [-34.1, -33.0, -31.9], "quadrupole_coupling_eQVzz/h_MHz": {"HSE06": 31.2, "DD-PBE0": 31.6, "r²SCAN": 28.3, "PBEsol": 26.0}, "η_in_HSE06": 0.9}, {"nucleus": "⁶⁹Ga", "count": 1, "place_Å": "-0.66 -0.78 4.43", "from_the_nearest_atom_with_the_most_spin_Å": 2.18, "neighbours": "6 O at 1.91 to 2.18 Å", "spin_on_each_atom": {"HSE06": -0.006, "DD-PBE0": -0.005, "r²SCAN": -0.006, "PBEsol": -0.004}, "spin_in_its_sphere_in_HSE06": {"s": -0.002, "p": -0.004}, "isotropic_a_MHz": {"HSE06": -19.6, "DD-PBE0": -19.2, "r²SCAN": -21.0, "PBEsol": -23.5}, "axial_b_MHz": {"HSE06": -0.09, "DD-PBE0": -0.09, "r²SCAN": -0.18, "PBEsol": 0.18}, "principal_values_in_HSE06_MHz": [-19.8, -19.6, -19.4], "quadrupole_coupling_eQVzz/h_MHz": {"HSE06": 27.6, "DD-PBE0": 27.8, "r²SCAN": 25.6, "PBEsol": 23.2}, "η_in_HSE06": 0.21}, {"nucleus": "⁶⁹Ga", "count": 1, "place_Å": "-0.65 2.38 4.44", "from_the_nearest_atom_with_the_most_spin_Å": 2.16, "neighbours": "6 O at 1.92 to 2.16 Å", "spin_on_each_atom": {"HSE06": -0.007, "DD-PBE0": -0.007, "r²SCAN": -0.007, "PBEsol": -0.006}, "spin_in_its_sphere_in_HSE06": {"s": -0.002, "p": -0.005, "d": -0.001}, "isotropic_a_MHz": {"HSE06": -18.7, "DD-PBE0": -18.4, "r²SCAN": -20.4, "PBEsol": -23.8}, "axial_b_MHz": {"HSE06": -0.4, "DD-PBE0": -0.4, "r²SCAN": -0.53, "PBEsol": -0.38}, "principal_values_in_HSE06_MHz": [-19.5, -18.5, -18.1], "axis_of_b_in_HSE06": "-0.34 0.75 0.57", "quadrupole_coupling_eQVzz/h_MHz": {"HSE06": 26.5, "DD-PBE0": 26.8, "r²SCAN": 24.7, "PBEsol": 22.4}, "η_in_HSE06": 0.25}], "agreement_between_methods": {"about": "Each is against HSE06. The overlap is 1 − Σ|s − s′|/Σ(|s| + |s′|) over all atoms, and is 1 where their spins are the same. The counts and the mean are over the shells above that have a principal value of 5 MHz or more in HSE06, and the mean is of the changes' sizes, in the principal value whose axis lies nearest to that of HSE06's largest. DD-PBE0 has nearly HSE06's share of exact exchange in this host, so their agreement is little test.", "DD-PBE0": {"overlap_of_the_atoms'_spins": 0.99, "shells_with_the_same_sign_of_a": "6 of 6", "same_strongest_shell": true, "mean_change_in_the_largest_principal_value_percent": 1}, "r²SCAN": {"overlap_of_the_atoms'_spins": 0.92, "shells_with_the_same_sign_of_a": "6 of 6", "same_strongest_shell": true, "mean_change_in_the_largest_principal_value_percent": 7}, "PBEsol": {"overlap_of_the_atoms'_spins": 0.8, "shells_with_the_same_sign_of_a": "6 of 6", "same_strongest_shell": true, "mean_change_in_the_largest_principal_value_percent": 22}}, "host_crystal": {"space_group": "C2/m", "primitive_cell_Å": ["0.0000 3.0398 0.0000", "-1.3888 0.0000 5.6410", "6.1283 -1.5199 0.0022"], "supercell_matrix": [[-2, -2, -1], [-4, 1, 0], [1, -1, -2]], "nearest_image_Å": 12.6}, "run_times": ["a rough start in PBEsol or PBEsol+U, an HSE06 relaxation, and the couplings in HSE06 and then in the three other methods, in VASP (170 atoms): 14,067 s on 32 vCPUs (Intel Xeon)."]}